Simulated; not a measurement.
{"material": "amorphous SiO₂/largely crystalline HfO₂ with an oxide layer of 75% Dy and 25% Zr", "family": "dipole layers between amorphous silica and largely crystalline hafnia", "design": {"dopant": "Dy", "codopant": "Zr", "share": 25}, "added_cations_1e14_per_cm2": {"Dy": 5.44, "Zr": 1.81}, "method": "Learned potentials made this structure. NEP89 quenched the two films, and PET-MAD relaxed them, and then, with every mass set to 25 u, melted the middle of the stack at 5000 K, held it at 3200 K for 4.5 ps, cooled it to 1400 K in 9 ps and then to 100 K, and relaxed it. r²SCAN in our DFT code at 500 eV (PAW, Γ point, dipole correction) then relaxed it for up to 12 steps, towards 0.12 eV/Å. Atoms tagged 0 stayed where the potentials put them, and those tagged 2 moved as one body. The undoped stacks' and crystalline oxides' values were calculated beforehand in our DFT code, with the same PAW files. A threshold shift is the vacuum step of a blank, which is the same stack with a layer of HfO₂, less this stack's. The learned potential is poor for open 4f shells, so it melted Y in place of Dy, and only the DFT relaxation tells the two apart. There Dy is trivalent, with its 4f electrons held in the core, so their levels are left out of the gap.", "check_against_measurements": "This method missed its check: for six elements, differences between mean shifts were 0.32 V off, where 0.25 was allowed and predicting no change gives 0.44. That supports a large change's direction, and not its size. The other quantities are unchecked. Measured with Dy alone, in other stacks: about −0.25 V from a 1 nm cap, of which an unknown share reached the interface (Van Elshocht et al., Journal of Vacuum Science and Technology B 27, 209, 2009). No measured shift was compared for Zr.", "limits": "There is no silicon channel, gate metal or fixed charge, and the layer was put at the interface by hand. The potentials have no explicit long-range electrostatics. PET-MAD's energies favour large dipoles more than r²SCAN's do, so it probably exaggerates differences between layers. The slab's free faces can set its gap. The melt's height is fixed by an assumed volume for each oxide, which the added thickness mostly repeats.", "note": "This is one small glass. Its step scatters from glass to glass by 0.6 to 1.2 V, depending on the layer, so only the mean of many is a prediction. A state's shares are as our DFT code divides it among the atoms, and another division would give other shares.", "caution": "Some of these results are doubtful; see the notes after them.", "zero_of_the_shifts": "The blank only adds HfO₂ to HfO₂, which should shift nothing, yet its vacuum step lies 0.26 ± 0.05 V from that of the stack with no layer, for an unknown cause. So the zero of these shifts is unsure by about that much, and those from the blank were mostly more negative than the measured ones.", "threshold_shift_of_all_cells_V": {"mean": -0.361, "standard_error": 0.074, "cells": 127, "mean_from_the_stack_with_no_layer": -0.1}, "r2SCAN": {"vacuum_step_hafnia_less_silica_eV": -1.058, "slab_gap_eV": 4.274, "highest_filled_state_shares": {"O": 0.95, "Si": 0.02, "Hf": 0.01, "Dy": 0.02, "Zr": 0.01}, "lowest_empty_state_shares": {"O": 0.4, "Si": 0.0, "Hf": 0.6, "Dy": 0.0, "Zr": 0.0}, "threshold_shift_V": -0.219, "largest_force_left_eV_per_angstrom": 0.082, "dopants": {"Dy": {"effective_coordination_number": 5.19, "oxygen_bond_angstrom": 2.276, "share_of_its_oxygens_on_Si": 0.52, "share_of_its_oxygens_on_Hf": 0.43}, "Zr": {"effective_coordination_number": 3.76, "oxygen_bond_angstrom": 1.99, "share_of_its_oxygens_on_Si": 0.25, "share_of_its_oxygens_on_Hf": 0.38}}, "Si_O_Si_bridges": 40, "oxygens_on_one_Si": 16, "O_O_bonds": 0}, "structure_from_the_learned_potentials": {"cell_angstrom": [10.5, 10.5, 29.0], "elements": "O O O O O O Si O Si Si Si O O O O O Si Si Si O O O O O O Si Si Si O O O Si O O O O Si O O O O Si O O O O Si Si O O Si Si O O Si O O O O O Si Si Si Si O O O Si O O O Si O O Hf O O Hf Hf Hf O O O Hf O O O O Hf O O O Hf O O Hf O O O O Hf O Hf O O Hf O O O O O O Hf Hf Hf O Hf Hf O O O Hf Hf O Hf O O O Hf O Hf O O O O O O O O Hf Hf O O Hf Dy O O O Dy O O O Dy O O Dy O Zr O Dy O Zr Dy O O", "tags": "010001100100101110101101100111011110100001101111011100001100000110101010222211121121122122122121222111221222211122111111122211121211212121222211111111111111111111111", "positions_angstrom": [[2.609, 7.785, 8.086], [7.278, 4.868, 11.316], [5.663, 5.964, 8.303], [4.306, 8.141, 6.138], [8.296, 1.01, 5.975], [8.211, 8.93, 12.147], [6.277, 4.112, 15.303], [8.242, 5.737, 7.298], [5.286, 4.387, 8.237], [0.637, 1.516, 15.061], [10.488, 8.053, 6.252], [6.395, 3.799, 7.228], [1.906, 9.951, 18.313], [2.153, 3.563, 5.518], [5.427, 3.791, 9.706], [1.176, 9.87, 9.312], [3.471, 5.851, 12.771], [8.825, 5.439, 5.812], [1.268, 8.276, 8.888], [3.838, 4.085, 7.575], [7.14, 0.783, 11.865], [2.005, 6.002, 12.06], [0.274, 1.742, 5.808], [1.189, 4.693, 9.95], [2.676, 8.289, 15.706], [6.728, 1.001, 6.305], [0.624, 3.317, 6.052], [5.572, 1.306, 11.815], [7.913, 6.62, 9.563], [0.495, 2.087, 9.736], [6.477, 1.127, 7.933], [5.846, 0.148, 9.07], [8.994, 9.81, 18.294], [9.488, 0.083, 10.665], [4.632, 5.33, 11.692], [6.797, 8.0, 7.322], [0.231, 3.626, 9.191], [1.538, 8.068, 5.734], [9.853, 0.628, 8.002], [2.889, 5.972, 6.063], [6.051, 10.086, 5.881], [0.909, 5.981, 10.917], [1.319, 9.226, 12.906], [4.785, 4.361, 5.158], [5.073, 0.873, 10.297], [4.077, 7.291, 13.234], [2.136, 6.997, 16.481], [0.031, 0.542, 9.452], [9.567, 6.902, 5.514], [9.195, 4.135, 9.535], [7.936, 10.102, 11.07], [8.553, 5.372, 10.427], [9.976, 4.324, 5.482], [4.895, 9.647, 8.202], [7.15, 6.618, 8.115], [6.222, 2.207, 5.321], [7.079, 9.787, 9.734], [1.079, 7.421, 10.21], [7.487, 4.775, 5.049], [0.604, 3.731, 7.606], [3.409, 4.463, 6.041], [5.507, 8.925, 6.884], [6.265, 3.812, 5.607], [5.745, 4.269, 11.231], [3.664, 7.378, 20.094], [0.049, 7.833, 7.904], [6.191, 5.321, 14.255], [2.859, 7.511, 6.502], [9.809, 5.89, 11.345], [9.984, 9.557, 5.903], [10.152, 0.982, 13.864], [9.77, 0.587, 6.395], [8.907, 3.567, 21.937], [1.914, 8.818, 21.944], [7.157, 10.232, 22.422], [3.657, 1.172, 23.951], [3.605, 4.656, 20.328], [3.663, 0.698, 18.443], [1.92, 3.278, 19.811], [5.409, 2.319, 23.525], [7.21, 7.355, 19.947], [7.27, 2.795, 14.977], [3.663, 8.864, 23.902], [0.276, 0.711, 18.433], [7.164, 4.698, 16.597], [1.91, 6.096, 22.134], [7.16, 6.423, 23.946], [5.506, 1.8, 18.255], [7.159, 4.982, 22.421], [1.91, 3.569, 21.94], [0.14, 4.698, 20.264], [5.412, 3.565, 21.938], [3.658, 10.231, 22.426], [2.102, 7.316, 18.149], [8.909, 8.816, 21.94], [7.101, 5.821, 18.362], [0.16, 6.423, 23.949], [5.408, 0.845, 22.137], [7.159, 1.174, 23.947], [2.196, 1.289, 14.748], [0.184, 5.937, 18.434], [9.154, 4.581, 18.176], [8.908, 2.32, 23.522], [3.66, 3.614, 23.896], [5.386, 7.088, 18.21], [1.911, 7.568, 23.526], [1.91, 0.846, 22.136], [0.158, 1.174, 23.949], [3.661, 6.421, 23.947], [8.786, 1.944, 18.174], [1.899, 4.688, 18.35], [3.676, 2.16, 19.982], [0.159, 10.233, 22.425], [3.66, 4.982, 22.421], [8.936, 8.486, 19.842], [0.176, 9.926, 20.26], [5.437, 3.192, 19.833], [3.7, 5.86, 18.681], [7.27, 4.7, 20.111], [8.83, 7.203, 17.977], [3.152, 4.767, 13.897], [5.41, 7.568, 23.522], [1.909, 2.319, 23.524], [0.158, 8.864, 23.9], [5.45, 8.417, 19.915], [5.432, 9.728, 18.432], [5.316, 4.616, 18.431], [8.909, 0.843, 22.134], [1.945, 8.639, 19.837], [5.408, 8.817, 21.938], [7.149, 0.644, 18.606], [7.217, 9.909, 20.274], [5.41, 6.094, 22.132], [0.171, 2.145, 19.921], [7.157, 8.865, 23.897], [4.1, 0.26, 16.468], [7.159, 3.616, 23.899], [5.314, 9.261, 14.535], [0.156, 3.616, 23.896], [0.159, 4.984, 22.422], [8.91, 7.568, 23.526], [8.91, 6.095, 22.135], [0.182, 7.392, 19.86], [8.94, 3.299, 19.834], [3.116, 9.742, 13.985], [7.194, 10.496, 16.53], [4.897, 3.264, 15.624], [10.471, 0.852, 16.419], [2.726, 3.772, 15.604], [0.444, 3.136, 15.366], [4.686, 0.748, 13.026], [7.204, 2.14, 20.111], [8.941, 3.174, 16.342], [0.684, 6.289, 16.401], [3.625, 9.953, 20.248], [5.682, 1.088, 15.17], [1.991, 1.965, 18.122], [8.399, 8.792, 16.462], [5.656, 2.9, 12.064], [4.894, 8.63, 16.54], [9.442, 8.736, 14.835], [10.006, 9.64, 13.173], [6.224, 7.404, 13.732], [6.883, 7.677, 15.924], [3.362, 5.888, 16.529]]}, "structure_after_r2SCAN": {"cell_angstrom": [10.5, 10.5, 29.0], "elements": "O O O O O O Si O Si Si Si O O O O O Si Si Si O O O O O O Si Si Si O O O Si O O O O Si O O O O Si O O O O Si Si O O Si Si O O Si O O O O O Si Si Si Si O O O Si O O O Si O O Hf O O Hf Hf Hf O O O Hf O O O O Hf O O O Hf O O Hf O O O O Hf O Hf O O Hf O O O O O O Hf Hf Hf O Hf Hf O O O Hf Hf O Hf O O O Hf O Hf O O O O O O O O Hf Hf O O Hf Dy O O O Dy O O O Dy O O Dy O Zr O Dy O Zr Dy O O", "tags": "010001100100101110101101100111011110100001101111011100001100000110101010222211121121122122122121222111221222211122111111122211121211212121222211111111111111111111111", "positions_angstrom": [[2.609, 7.785, 8.086], [7.312, 4.894, 11.284], [5.663, 5.964, 8.303], [4.306, 8.141, 6.138], [8.296, 1.01, 5.975], [8.325, 8.756, 12.026], [6.591, 3.83, 15.036], [8.242, 5.737, 7.298], [5.286, 4.387, 8.237], [1.038, 1.107, 14.917], [10.488, 8.053, 6.252], [6.395, 3.799, 7.228], [2.459, 9.445, 18.087], [2.153, 3.563, 5.518], [5.527, 3.718, 9.659], [1.238, 9.875, 9.254], [3.577, 5.744, 12.706], [8.825, 5.439, 5.812], [1.275, 8.271, 8.884], [3.838, 4.085, 7.575], [7.308, 0.692, 11.818], [2.089, 6.0, 12.037], [0.274, 1.742, 5.808], [1.224, 4.688, 9.942], [3.102, 7.917, 15.54], [6.728, 1.001, 6.305], [0.624, 3.317, 6.052], [5.748, 1.219, 11.799], [7.945, 6.627, 9.55], [0.523, 2.08, 9.728], [6.477, 1.127, 7.933], [5.902, 0.108, 9.061], [9.498, 9.362, 18.031], [9.601, -0.019, 10.632], [4.628, 5.167, 11.564], [6.797, 8.0, 7.322], [0.261, 3.621, 9.192], [1.538, 8.068, 5.734], [9.853, 0.628, 8.002], [2.889, 5.972, 6.063], [6.051, 10.086, 5.881], [0.963, 5.969, 10.922], [1.698, 9.104, 12.697], [4.785, 4.361, 5.158], [5.169, 0.82, 10.309], [4.326, 7.128, 13.121], [2.65, 6.56, 16.243], [0.09, 0.535, 9.42], [9.567, 6.902, 5.514], [9.225, 4.128, 9.52], [8.041, 9.982, 11.023], [8.6, 5.372, 10.401], [9.976, 4.324, 5.482], [4.895, 9.647, 8.202], [7.15, 6.618, 8.115], [6.222, 2.207, 5.321], [7.156, 9.736, 9.68], [1.069, 7.426, 10.216], [7.487, 4.775, 5.049], [0.604, 3.731, 7.606], [3.409, 4.463, 6.041], [5.507, 8.925, 6.884], [6.265, 3.812, 5.607], [5.823, 4.179, 11.192], [4.217, 6.877, 19.814], [0.049, 7.833, 7.904], [6.432, 5.054, 14.011], [2.859, 7.511, 6.502], [9.854, 5.876, 11.336], [9.984, 9.557, 5.903], [10.474, 0.708, 13.725], [9.77, 0.587, 6.395], [9.466, 3.022, 21.66], [2.473, 8.273, 21.667], [7.717, 9.687, 22.146], [4.217, 0.627, 23.675], [4.125, 4.144, 20.042], [4.189, 0.204, 18.199], [2.46, 2.779, 19.515], [5.968, 1.774, 23.248], [7.759, 6.853, 19.69], [7.571, 2.511, 14.677], [4.222, 8.318, 23.626], [0.819, 0.196, 18.174], [7.574, 4.401, 16.283], [2.47, 5.552, 21.858], [7.719, 5.878, 23.67], [6.042, 1.339, 17.942], [7.718, 4.437, 22.144], [2.469, 3.024, 21.663], [0.713, 4.185, 19.946], [5.972, 3.02, 21.662], [4.218, 9.686, 22.149], [2.572, 6.804, 17.921], [9.468, 8.271, 21.664], [7.651, 5.361, 18.143], [0.72, 5.878, 23.672], [5.967, 0.3, 21.86], [7.719, 0.628, 23.67], [2.593, 1.01, 14.55], [0.711, 5.446, 18.158], [9.604, 4.15, 17.91], [9.468, 1.775, 23.246], [4.22, 3.069, 23.62], [5.949, 6.635, 17.934], [2.471, 7.022, 23.25], [2.469, 0.301, 21.859], [0.718, 0.629, 23.673], [4.22, 5.876, 23.671], [9.293, 1.516, 17.847], [2.469, 4.162, 18.001], [4.224, 1.653, 19.719], [0.719, 9.688, 22.148], [4.219, 4.437, 22.144], [9.471, 7.998, 19.55], [0.712, 9.402, 19.984], [5.979, 2.689, 19.561], [4.266, 5.386, 18.411], [7.819, 4.187, 19.883], [9.366, 6.765, 17.677], [3.254, 4.641, 13.808], [5.969, 7.024, 23.246], [2.469, 1.774, 23.248], [0.718, 8.319, 23.624], [5.997, 7.95, 19.621], [5.972, 9.261, 18.119], [5.886, 4.156, 18.217], [9.468, 0.298, 21.858], [2.479, 8.117, 19.579], [5.967, 8.272, 21.661], [7.691, 0.172, 18.316], [7.744, 9.4, 19.989], [5.969, 5.549, 21.856], [0.688, 1.642, 19.643], [7.716, 8.32, 23.62], [4.517, -0.209, 16.218], [7.719, 3.071, 23.622], [5.753, 8.974, 14.289], [0.716, 3.07, 23.619], [0.718, 4.438, 22.145], [9.469, 7.024, 23.249], [9.47, 5.55, 21.858], [0.7, 6.874, 19.598], [9.473, 2.8, 19.544], [3.495, 9.47, 13.888], [7.736, 10.136, 16.232], [5.229, 2.976, 15.42], [11.055, 0.18, 16.18], [3.048, 3.449, 15.468], [0.797, 2.689, 15.352], [4.944, 0.59, 13.017], [7.748, 1.627, 19.832], [9.239, 2.824, 16.061], [1.256, 5.747, 16.121], [4.204, 9.425, 19.981], [6.098, 0.746, 15.028], [2.518, 1.458, 17.875], [8.91, 8.406, 16.132], [5.824, 2.812, 12.022], [5.357, 8.161, 16.248], [9.914, 8.377, 14.486], [10.366, 9.422, 12.884], [6.586, 7.156, 13.405], [7.374, 7.368, 15.54], [3.957, 5.556, 16.302]]}, "notes_on_the_results": {"known_limit": "Where our DFT code holds a lanthanide's 4f shell in the core, it uses pslibrary's PAW files with an added f projector. That projector was set by agreement with VASP, so a repeat in VASP isn't wholly independent. "}, "run_times": ["melt and quench of 2 cells with the learned potential PET-MAD, 64 runs (165 atoms): 3,005 to 5,240 s each on 4 vCPUs (AMD EPYC).", "r²SCAN relaxation in our DFT code, 128 runs (165 atoms): 149 to 958 s each on 16 vCPUs (AMD EPYC, Intel Xeon).", "HSE06 single point in our DFT code, 4 runs (165 atoms): 611 to 1,019 s each on 16 vCPUs (AMD EPYC, Intel Xeon)."]}